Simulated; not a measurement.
{"formula": "Mn5Si3O12", "space_group": "Iba2", "property": "the elastic constants, and the bulk, shear and Young's moduli", "method": {"name": "small strains, starting from the crystal as relaxed in PBE", "program": "our DFT code", "run_in": "PBE", "as_run": ["Our DFT code strained the relaxed crystal, in PBE."], "by_quantity": ["elastic constant C₁₁, elastic constant C₁₂, elastic constant C₁₃, elastic constant C₃₃, elastic constant C₄₄, elastic constant C₆₆: PBE; in the listed cell's axes, as a mean over any domains of the calculated I4_1/acd structure"], "in_general": "The cell is strained slightly along each independent direction, its atoms are relaxed, and the elastic constants are read from the stresses, in the ground state's own method and magnetic order. The moduli are Hill's means for a dense polycrystal at 0 K. They say how a perfect crystal gives at first, and nothing of when it yields or breaks. Our DFT code, VASP or ABINIT gives the forces and stresses, and our own scripts fit the constants to them. Outside our DFT code they also relax the atoms, and they correct VASP's stress for its cutoff."}, "notes": ["Our DFT code strained the relaxed crystal, in PBE."], "structure": {"cell": {"a": 11.653, "b": 12.529, "c": 11.645}, "sites": [["Mn", "4a", 0, 0, 0], ["Mn", "4b", 0, 0.5, 0.2435], ["Mn", "8c", 0.0005, 0.2498, 0.1216], ["Mn", "8c", 0.1286, 0.2468, 0.87], ["Mn", "8c", 0.2492, 0.3748, 0.6209], ["Mn", "8c", 0.2498, 0.4995, 0.8715], ["Si", "4a", 0, 0, 0.2452], ["Si", "4b", 0, 0.5, 0.4983], ["Si", "8c", 0.1264, 0.2498, 0.3715], ["Si", "8c", 0.2499, 0.375, 0.1214], ["O", "8c", 0.0316, 0.2021, 0.466], ["O", "8c", 0.0322, 0.2971, 0.2765], ["O", "8c", 0.0583, 0.0863, 0.1556], ["O", "8c", 0.0581, 0.4137, 0.5883], ["O", "8c", 0.0948, 0.0478, 0.8397], ["O", "8c", 0.0948, 0.4529, 0.9037], ["O", "8c", 0.152, 0.2088, 0.671], ["O", "8c", 0.1526, 0.2904, 0.0716], ["O", "8c", 0.2003, 0.459, 0.2193], ["O", "8c", 0.2006, 0.0405, 0.5238], ["O", "8c", 0.2153, 0.3365, 0.4301], ["O", "8c", 0.217, 0.1641, 0.3132]], "relaxed_in": "PBE", "starting_structure": "a measured one from the Crystallography Open Database"}, "values": {"bulk_modulus_in_GPa": 132, "shear_modulus_in_GPa": 46, "Young's_modulus_in_GPa": 124}, "notes_on_the_results": {"notes": ["Elastic constants in GPa (atoms relaxed under strains of about 1%, x along a and y in the plane of a and b, averaged over magnetic domains): C₁₁ = 239, C₁₂ = 96.1, C₁₃ = 109, C₂₂ = 155, C₂₃ = 91.5, C₃₃ = 233, C₄₄ = 44.2, C₅₅ = 36.3, C₆₆ = 44.9.", "A polycrystal, by Hill's mean: bulk modulus 132 GPa, shear modulus 46.0 GPa, Young's modulus 124 GPa, Poisson's ratio 0.34."]}, "run_times": {"this_calculation": ["Our DFT code, PBE relaxation in a fixed cell for the elastic constants, 9 runs (80 atoms, 4×4×4 k-mesh, spin-polarised): from 2.5 min (1 step) to 15 min (7 steps) on 16 vCPUs (AMD EPYC), summing to 86 min.", "Our DFT code, PBE single point for the elastic constants (80 atoms, 4×4×4 k-mesh, spin-polarised): 3.3 min on 16 vCPUs (Intel Xeon).", "Together these used 24 vCPU-hours."]}}